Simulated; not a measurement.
{"material": "Rh₂Si on GaSb(110)", "family": "semiconductors under one contact", "design": {"semiconductor": "GaSb", "face": "(110)", "contact": "Rh2Si"}, "name": "Rh₂Si on GaSb(110)", "semiconductor": "GaSb", "semiconductor_face": "(110)", "contact": "Rh2Si", "contact_structure": "Co₂Si type", "contact_space_group": "Pnma", "spin": "none, so any magnetic order is left out", "terminating_element": null, "segregated_element": null, "method": "Periodic cells of alternating semiconductor and contact, each with two interfaces and its own orientation of the contact, which takes the strain. The learned potential PET-MAD chose each cell's endings and arrangement. Our DFT code then relaxed all but the semiconductor's middle in r²SCAN (PAW, 480 eV). A barrier joins r²SCAN's Fermi level to the bulk's HSE06 band edges through the electrostatic potential in that middle, with spin–orbit coupling in the valence edge. It and the interface energy are means of the cell's two interfaces. The interface energy is against the bulk semiconductor and the strained contact, whose strain energy is the learned potential's, at the chemical potentials given, which are in the middle of any range that is left free, and against the pure element for any added atoms. That with no reservoir has each cell at the potentials that favour it least, of those that the two crystals allow. A relaxation has settled once its forces are under 0.12 eV/Å and the next step promises under 0.03 eV, or once they are under 0.35 eV/Å and two steps have gained under 0.03 eV.", "check_against_measurements": {"summary": "The calculated electron barriers were compared with 84 published values, for cleanly laid metals and a few silicides on 16 semiconductors, and their difference between two semiconductors under one contact was 0.42 eV off (root mean square), or 0.38 eV without two partly finished cases. Diamond, SiC, GaN and ZnO were then set aside, as their barriers had been 0.6 to 1.2 eV off in separate checks of changing the contact, and on the other eleven it was 0.30 eV off, against 0.58 eV for predicting none, with barriers that were 0.16 eV too low on average, and nearly 0.4 eV on ZnS, ZnTe and CdTe. The difference between two contacts on one III–V crystal was worse than predicting none, and so was that between two nitrides or other such compounds on Si or Ge. On Ge, counting a later comparison, six of the seven contacts that were calculated under 0.35 eV measure 0.49 to 0.60. The ordered alloys, InAs, GaSb, AlSb, AlP, BP, BAs, BeTe, CdSe, the polar faces of CdS, compound contacts on any of these but Si and Ge, hole barriers, interface energies and the effect of changing the face are unchecked.", "properties": {"electron barrier": {"bar": "missed, with an error in a change of 0.42 eV, against a bar of 0.40 and 1.50 for predicting no change, once two partly finished cases are counted", "least_change_taken_as_resolved": "0.45 eV"}}, "failed": {"a barrier's change between two contacts on one III–V crystal": "an error in a change of 0.22 eV, against a bar of 0.40 and 0.17 for predicting no change", "a barrier's change between two nitrides or other such compounds on Si or Ge": "an error in a change of 0.36 eV, against a bar of 0.40 and 0.26 for predicting no change"}}, "notes": ["every interface is clean and at 0 K; the search lets the outer 3 to 4 Å of each crystal mix, which for a reactive metal can take up most or all of the contact, as that may be only 11 Å thick", "the search is short and can miss the lowest arrangement, and the barriers have no image lowering or band bending", "the k-mesh is shifted to leave out the zone's centre, so states at a band's very edge aren't sampled; a negative barrier means that the Fermi level lies in the band, and its size is rough", "VASP supplied the band edges' small steps from the k-mesh to the true extrema, and the spin–orbit shift"], "caution": "Some of these results are doubtful; see the notes after them.", "electron_barrier_eV": 0.26, "hole_barrier_eV": 0.27, "hse06_band_gap_eV": 0.54, "interface_energy_J_per_m2": 0.69, "interface_energy_with_no_reservoir_J_per_m2": 0.75, "values_are": "means over the cells", "cells_without_a_result": 0, "barrier_standard_error_eV": 0.21, "barrier_standard_error_is": "from these cells' scatter", "chemical_potentials_against_the_elements_eV": {"Ga": -0.23, "Sb": -0.23, "Rh": -0.56, "Si": -1.12}, "cells": [{"contact_face": "(001)", "contact_strains_percent": [-2.7, -4.2], "area_angstrom2": 79.8, "formula": "Ga36Rh66Sb36Si32", "electron_barrier_eV": 0.47, "hole_barrier_eV": 0.07, "interface_energy_J_per_m2": 0.52, "k_mesh": [4, 4, 1], "largest_force_eV_per_angstrom": 0.078, "relaxation_settled": true, "thickest_mixed_layer_angstrom": 1.1, "contact_atoms": 98, "contact_atoms_over_3.6_angstrom_from_the_semiconductors": 61, "structure_from_the_learned_potential": {"lattice_angstrom": [[4.336, 6.132, 0.0], [-8.672, 6.132, 0.0], [2.099, -0.404, 41.281]], "species": ["Rh", "Rh", "Rh", "Rh", "Si", "Si", "Si", "Si", "Rh", "Rh", "Rh", "Rh", "Rh", "Rh", "Si", "Si", "Rh", "Rh", "Si", "Si", "Rh", "Rh", "Ga", "Ga", "Rh", "Rh", "Sb", "Sb", "Rh", "Sb", "Ga", "Ga", "Sb", "Sb", "Ga", "Sb", "Sb", "Sb", "Ga", "Ga", "Ga", "Sb", "Sb", "Sb", "Sb", "Ga", "Ga", "Ga", "Sb", "Sb", "Sb", "Ga", "Ga", "Ga", "Sb", "Sb", "Sb", "Ga", "Ga", "Ga", "Sb", "Sb", "Sb", "Ga", "Ga", "Ga", "Sb", "Sb", "Sb", "Ga", "Ga", "Ga", "Sb", "Sb", "Sb", "Ga", "Ga", "Ga", "Ga", "Sb", "Sb", "Ga", "Ga", "Sb", "Ga", "Ga", "Sb", "Sb", "Ga", "Sb", "Sb", "Sb", "Ga", "Rh", "Ga", "Sb", "Ga", "Ga", "Rh", "Rh", "Rh", "Rh", "Si", "Si", "Rh", "Si", "Rh", "Rh", "Rh", "Si", "Rh", "Rh", "Rh", "Rh", "Si", "Si", "Si", "Si", "Rh", "Rh", "Rh", "Rh", "Rh", "Rh", "Rh", "Rh", "Si", "Si", "Si", "Si", "Rh", "Rh", "Rh", "Rh", "Rh", "Rh", "Rh", "Rh", "Si", "Si", "Si", "Si", "Rh", "Rh", "Rh", "Rh", "Rh", "Rh", "Rh", "Rh", "Si", "Si", "Si", "Si", "Rh", "Rh", "Rh", "Rh", "Rh", "Rh", "Rh", "Rh", "Si", "Si", "Si", "Si", "Rh", "Rh", "Rh", "Rh"], "cartesian_positions_angstrom": [[0.294, 7.167, -16.039], [-4.051, 10.203, -16.012], [-1.893, 4.073, -15.993], [-6.196, 7.162, -15.974], [-1.802, 1.744, -15.462], [-3.992, 7.85, -15.416], [0.275, 4.87, -15.366], [-6.224, 4.854, -15.321], [2.137, 3.523, -14.855], [-4.341, 3.534, -14.824], [-2.133, 6.528, -14.809], [0.079, 0.445, -14.806], [1.812, 6.201, -13.84], [-0.469, 3.021, -13.824], [-4.699, 10.654, -13.784], [-0.264, 7.548, -13.779], [-2.755, 9.118, -13.764], [-4.835, 6.211, -13.734], [-2.441, 4.487, -13.645], [-6.82, 7.611, -13.641], [-3.022, 2.537, -12.458], [-0.689, 5.654, -12.452], [-5.238, 3.991, -12.459], [1.322, 4.152, -12.45], [-7.421, 5.549, -12.344], [-5.325, 8.892, -12.302], [-0.853, 1.099, -12.044], [-2.362, 7.591, -11.653], [-3.307, 5.162, -11.477], [-5.454, 6.618, -10.973], [-2.151, 2.907, -10.093], [2.271, 3.27, -9.996], [-4.105, 10.796, -9.954], [-0.135, 4.687, -9.966], [-2.197, 9.087, -9.434], [-4.3, 4.313, -9.214], [-6.529, 7.829, -7.714], [-2.144, 1.549, -7.706], [-8.628, 6.154, -7.669], [0.064, 6.081, -7.653], [-4.446, 6.242, -7.436], [-2.167, 7.507, -7.416], [-4.336, 4.599, -5.42], [-4.336, 10.731, -5.42], [0.0, 4.599, -5.42], [-2.168, 9.198, -5.42], [-6.504, 9.198, -5.42], [-2.168, 3.066, -5.42], [-2.168, 7.665, -3.252], [-6.504, 7.665, -3.252], [-2.168, 1.533, -3.252], [-4.336, 6.132, -3.252], [-4.336, 12.264, -3.252], [0.0, 6.132, -3.252], [-4.336, 4.599, -1.084], [-4.336, 10.731, -1.084], [0.0, 4.599, -1.084], [-2.168, 9.198, -1.084], [-6.504, 9.198, -1.084], [-2.168, 3.066, -1.084], [-2.168, 7.665, 1.084], [-6.504, 7.665, 1.084], [-2.168, 1.533, 1.084], [-4.336, 6.132, 1.084], [4.336, 6.132, 1.084], [0.0, 6.132, 1.084], [-4.336, 4.599, 3.252], [-4.336, 10.731, 3.252], [0.0, 4.599, 3.252], [-2.168, 9.198, 3.252], [-6.504, 9.198, 3.252], [-2.168, 3.066, 3.252], [-2.168, 7.665, 5.42], [-6.504, 7.665, 5.42], [-2.168, 1.533, 5.42], [-4.336, 6.132, 5.42], [4.336, 6.132, 5.42], [0.0, 6.132, 5.42], [2.149, 3.143, 7.485], [-4.298, 10.678, 7.511], [-0.088, 4.511, 7.514], [-2.089, 9.203, 7.623], [-2.259, 2.986, 7.676], [-4.312, 4.702, 7.728], [-4.239, 12.212, 9.627], [-0.1, 6.018, 9.631], [-6.564, 7.812, 9.632], [2.151, 7.434, 9.837], [-4.285, 6.467, 9.847], [-1.99, 7.862, 9.936], [-3.554, 10.797, 11.834], [-0.563, 4.54, 11.958], [1.792, 2.881, 11.977], [-1.324, 9.232, 12.166], [0.86, 7.842, 12.187], [-4.845, 5.595, 12.393], [-0.74, 1.936, 13.094], [-3.086, 8.084, 13.288], [-2.94, 3.891, 13.364], [-7.296, 6.758, 13.411], [-5.092, 9.644, 13.595], [-0.866, 6.622, 13.609], [-0.493, 8.844, 14.448], [3.814, 5.709, 14.458], [1.749, 7.335, 14.558], [1.56, 2.752, 14.616], [-2.56, 10.35, 14.652], [-4.834, 7.06, 14.69], [-0.498, 4.103, 14.706], [-2.759, 5.769, 14.728], [2.081, 4.731, 15.712], [-0.072, 1.531, 15.737], [-2.24, 7.789, 15.792], [-4.371, 4.542, 15.823], [0.157, 6.032, 15.971], [-4.178, 9.091, 16.031], [-1.978, 2.912, 16.176], [-6.268, 5.927, 16.25], [-4.116, 11.323, 16.785], [0.22, 8.213, 16.821], [-6.28, 8.286, 16.8], [-1.927, 5.248, 16.889], [0.215, 3.679, 17.506], [-4.13, 6.751, 17.555], [2.388, 6.756, 17.55], [-1.959, 9.82, 17.61], [-4.167, 4.484, 18.327], [0.152, 1.43, 18.296], [-1.976, 7.529, 18.305], [2.343, 4.477, 18.234], [-2.219, 3.108, 18.61], [-6.584, 6.198, 18.627], [-0.023, 6.15, 18.613], [-4.405, 9.24, 18.594], [-2.584, 5.665, 19.653], [1.725, 2.628, 19.631], [-0.41, 8.718, 19.652], [3.893, 5.664, 19.635], [-0.643, 4.291, 19.969], [-5.001, 7.378, 19.969], [1.524, 7.357, 19.969], [-2.837, 10.434, 19.966], [-5.024, 5.087, 20.679], [-0.694, 2.023, 20.692], [-2.856, 8.154, 20.676], [1.478, 5.09, 20.698], [-2.851, 3.553, 21.43], [-7.189, 6.622, 21.408], [-0.686, 6.62, 21.419], [-5.019, 9.682, 21.411], [-2.825, 5.829, 22.129], [1.512, 2.774, 22.114], [-0.652, 8.9, 22.133], [3.677, 5.83, 22.121], [-0.432, 4.151, 22.483], [-4.766, 7.2, 22.472], [1.725, 7.201, 22.477], [-2.596, 10.273, 22.465], [-4.378, 4.633, 23.5], [-0.049, 1.576, 23.455], [-2.214, 7.696, 23.474], [2.126, 4.627, 23.484], [-1.998, 2.947, 23.827], [-6.31, 5.999, 23.843], [0.186, 6.0, 23.876], [-4.15, 9.07, 23.829], [-1.955, 5.215, 24.604], [-6.284, 8.271, 24.573], [0.21, 8.28, 24.603], [-4.106, 11.351, 24.58]]}, "structure_relaxed_in_r2scan": {"lattice_angstrom": [[4.336, 6.132, 0.0], [-8.672, 6.132, 0.0], [2.108, -0.386, 41.288]], "species": ["Rh", "Rh", "Rh", "Rh", "Si", "Si", "Si", "Si", "Rh", "Rh", "Rh", "Rh", "Rh", "Rh", "Si", "Si", "Rh", "Rh", "Si", "Si", "Rh", "Rh", "Ga", "Ga", "Rh", "Rh", "Sb", "Sb", "Rh", "Sb", "Ga", "Ga", "Sb", "Sb", "Ga", "Sb", "Sb", "Sb", "Ga", "Ga", "Ga", "Sb", "Sb", "Sb", "Sb", "Ga", "Ga", "Ga", "Sb", "Sb", "Sb", "Ga", "Ga", "Ga", "Sb", "Sb", "Sb", "Ga", "Ga", "Ga", "Sb", "Sb", "Sb", "Ga", "Ga", "Ga", "Sb", "Sb", "Sb", "Ga", "Ga", "Ga", "Sb", "Sb", "Sb", "Ga", "Ga", "Ga", "Ga", "Sb", "Sb", "Ga", "Ga", "Sb", "Ga", "Ga", "Sb", "Sb", "Ga", "Sb", "Sb", "Sb", "Ga", "Rh", "Ga", "Sb", "Ga", "Ga", "Rh", "Rh", "Rh", "Rh", "Si", "Si", "Rh", "Si", "Rh", "Rh", "Rh", "Si", "Rh", "Rh", "Rh", "Rh", "Si", "Si", "Si", "Si", "Rh", "Rh", "Rh", "Rh", "Rh", "Rh", "Rh", "Rh", "Si", "Si", "Si", "Si", "Rh", "Rh", "Rh", "Rh", "Rh", "Rh", "Rh", "Rh", "Si", "Si", "Si", "Si", "Rh", "Rh", "Rh", "Rh", "Rh", "Rh", "Rh", "Rh", "Si", "Si", "Si", "Si", "Rh", "Rh", "Rh", "Rh", "Rh", "Rh", "Rh", "Rh", "Si", "Si", "Si", "Si", "Rh", "Rh", "Rh", "Rh"], "cartesian_positions_angstrom": [[0.268, 7.141, -16.054], [-4.05, 10.196, -16.023], [-1.9, 4.068, -15.991], [-6.215, 7.138, -15.994], [-1.813, 1.723, -15.461], [-4.013, 7.829, -15.404], [0.28, 4.835, -15.366], [-6.221, 4.832, -15.31], [2.166, 3.49, -14.868], [-4.33, 3.506, -14.814], [-2.143, 6.503, -14.796], [0.082, 0.402, -14.816], [1.802, 6.153, -13.902], [-0.422, 2.969, -13.866], [-4.672, 10.607, -13.769], [-0.262, 7.512, -13.788], [-2.75, 9.082, -13.773], [-4.869, 6.192, -13.749], [-2.38, 4.424, -13.637], [-6.839, 7.593, -13.645], [-3.0, 2.474, -12.485], [-0.687, 5.646, -12.445], [-5.247, 3.975, -12.456], [1.303, 4.13, -12.427], [-7.453, 5.548, -12.33], [-5.363, 8.86, -12.32], [-0.879, 1.048, -12.057], [-2.372, 7.557, -11.633], [-3.302, 5.122, -11.521], [-5.459, 6.593, -10.956], [-2.148, 3.014, -10.102], [2.316, 3.298, -9.989], [-4.072, 10.808, -9.924], [-0.073, 4.691, -9.924], [-2.163, 9.083, -9.45], [-4.308, 4.367, -9.186], [-6.533, 7.854, -7.702], [-2.148, 1.58, -7.713], [-8.631, 6.172, -7.664], [0.082, 6.093, -7.629], [-4.453, 6.273, -7.408], [-2.157, 7.513, -7.413], [-4.336, 4.599, -5.42], [-4.336, 10.731, -5.42], [0.0, 4.599, -5.42], [-2.168, 9.198, -5.42], [-6.504, 9.198, -5.42], [-2.168, 3.066, -5.42], [-2.168, 7.665, -3.252], [-6.504, 7.665, -3.252], [-2.168, 1.533, -3.252], [-4.336, 6.132, -3.252], [-4.336, 12.264, -3.252], [0.0, 6.132, -3.252], [-4.336, 4.599, -1.084], [-4.336, 10.731, -1.084], [0.0, 4.599, -1.084], [-2.168, 9.198, -1.084], [-6.504, 9.198, -1.084], [-2.168, 3.066, -1.084], [-2.168, 7.665, 1.084], [-6.504, 7.665, 1.084], [-2.168, 1.533, 1.084], [-4.336, 6.132, 1.084], [4.336, 6.132, 1.084], [0.0, 6.132, 1.084], [-4.336, 4.599, 3.252], [-4.336, 10.731, 3.252], [0.0, 4.599, 3.252], [-2.168, 9.198, 3.252], [-6.504, 9.198, 3.252], [-2.168, 3.066, 3.252], [-2.168, 7.665, 5.42], [-6.504, 7.665, 5.42], [-2.168, 1.533, 5.42], [-4.336, 6.132, 5.42], [4.336, 6.132, 5.42], [0.0, 6.132, 5.42], [2.152, 3.14, 7.478], [-4.299, 10.685, 7.501], [-0.099, 4.491, 7.494], [-2.095, 9.204, 7.622], [-2.276, 2.967, 7.679], [-4.311, 4.707, 7.731], [-4.228, 12.21, 9.621], [-0.131, 5.997, 9.614], [-6.554, 7.809, 9.618], [2.131, 7.396, 9.824], [-4.273, 6.462, 9.851], [-1.987, 7.885, 9.942], [-3.556, 10.809, 11.828], [-0.558, 4.572, 11.959], [1.776, 2.886, 11.954], [-1.304, 9.235, 12.171], [0.895, 7.852, 12.175], [-4.869, 5.598, 12.378], [-0.714, 1.953, 13.11], [-3.092, 8.1, 13.267], [-2.941, 3.892, 13.349], [-7.288, 6.748, 13.425], [-5.084, 9.656, 13.595], [-0.848, 6.635, 13.598], [-0.45, 8.834, 14.463], [3.794, 5.715, 14.443], [1.774, 7.33, 14.578], [1.594, 2.728, 14.607], [-2.537, 10.342, 14.647], [-4.802, 7.042, 14.7], [-0.506, 4.083, 14.716], [-2.723, 5.756, 14.718], [2.073, 4.707, 15.727], [-0.052, 1.526, 15.747], [-2.237, 7.779, 15.771], [-4.343, 4.546, 15.82], [0.155, 6.034, 15.938], [-4.176, 9.092, 15.996], [-1.974, 2.904, 16.183], [-6.275, 5.926, 16.226], [-4.125, 11.317, 16.782], [0.199, 8.213, 16.828], [-6.277, 8.29, 16.81], [-1.916, 5.252, 16.901], [0.206, 3.679, 17.518], [-4.131, 6.755, 17.545], [2.381, 6.765, 17.537], [-1.964, 9.819, 17.581], [-4.177, 4.488, 18.304], [0.162, 1.422, 18.27], [-1.978, 7.531, 18.285], [2.343, 4.474, 18.223], [-2.228, 3.116, 18.616], [-6.573, 6.193, 18.626], [-0.018, 6.151, 18.626], [-4.404, 9.232, 18.595], [-2.595, 5.672, 19.65], [1.725, 2.624, 19.639], [-0.425, 8.73, 19.646], [3.898, 5.664, 19.619], [-0.65, 4.289, 19.974], [-5.002, 7.373, 19.978], [1.518, 7.367, 19.975], [-2.837, 10.432, 19.966], [-5.028, 5.083, 20.7], [-0.689, 2.011, 20.699], [-2.861, 8.158, 20.692], [1.484, 5.093, 20.704], [-2.853, 3.55, 21.407], [-7.192, 6.616, 21.408], [-0.69, 6.62, 21.395], [-5.023, 9.684, 21.408], [-2.821, 5.825, 22.137], [1.505, 2.772, 22.122], [-0.654, 8.895, 22.133], [3.672, 5.833, 22.125], [-0.444, 4.158, 22.474], [-4.769, 7.198, 22.484], [1.709, 7.208, 22.48], [-2.598, 10.275, 22.477], [-4.36, 4.611, 23.502], [-0.056, 1.578, 23.458], [-2.198, 7.687, 23.476], [2.123, 4.627, 23.48], [-1.999, 2.947, 23.843], [-6.298, 5.989, 23.87], [0.184, 5.995, 23.902], [-4.139, 9.058, 23.855], [-1.954, 5.208, 24.622], [-6.294, 8.277, 24.585], [0.208, 8.275, 24.632], [-4.112, 11.355, 24.581]]}}, {"contact_face": "(010)", "contact_strains_percent": [2.0, -2.7], "area_angstrom2": 79.8, "formula": "Ga36Rh56Sb36Si28", "electron_barrier_eV": 0.06, "hole_barrier_eV": 0.48, "interface_energy_J_per_m2": 0.86, "k_mesh": [4, 4, 1], "largest_force_eV_per_angstrom": 0.08, "relaxation_settled": true, "thickest_mixed_layer_angstrom": 0.0, "contact_atoms": 84, "contact_atoms_over_3.6_angstrom_from_the_semiconductors": 58, "structure_from_the_learned_potential": {"lattice_angstrom": [[4.336, 6.132, 0.0], [-8.672, 6.132, 0.0], [2.148, 3.064, 40.02]], "species": ["Rh", "Rh", "Rh", "Rh", "Si", "Rh", "Si", "Rh", "Si", "Rh", "Si", "Rh", "Si", "Si", "Si", "Si", "Rh", "Rh", "Rh", "Rh", "Rh", "Rh", "Rh", "Rh", "Ga", "Ga", "Sb", "Ga", "Sb", "Sb", "Sb", "Sb", "Sb", "Ga", "Ga", "Ga", "Ga", "Ga", "Sb", "Sb", "Ga", "Sb", "Sb", "Sb", "Sb", "Ga", "Ga", "Ga", "Sb", "Sb", "Sb", "Ga", "Ga", "Ga", "Sb", "Sb", "Sb", "Ga", "Ga", "Ga", "Sb", "Sb", "Sb", "Ga", "Ga", "Ga", "Sb", "Sb", "Sb", "Ga", "Ga", "Ga", "Sb", "Sb", "Sb", "Ga", "Ga", "Ga", "Sb", "Ga", "Sb", "Sb", "Ga", "Ga", "Ga", "Ga", "Ga", "Sb", "Sb", "Sb", "Sb", "Sb", "Ga", "Sb", "Ga", "Ga", "Rh", "Rh", "Rh", "Rh", "Rh", "Rh", "Rh", "Rh", "Si", "Si", "Si", "Si", "Rh", "Si", "Rh", "Si", "Rh", "Si", "Rh", "Si", "Rh", "Rh", "Rh", "Rh", "Rh", "Rh", "Si", "Si", "Rh", "Rh", "Si", "Si", "Rh", "Rh", "Rh", "Rh", "Rh", "Rh", "Si", "Si", "Si", "Si", "Rh", "Rh", "Rh", "Rh", "Rh", "Rh", "Rh", "Rh", "Si", "Si", "Rh", "Rh", "Si", "Si", "Rh", "Rh", "Rh", "Rh"], "cartesian_positions_angstrom": [[-4.585, 8.81, -16.282], [2.253, 4.766, -16.174], [0.171, 2.725, -16.072], [0.879, 8.335, -16.012], [-2.574, 4.422, -16.031], [-2.005, 7.942, -16.026], [-6.601, 7.467, -16.075], [-3.667, 11.64, -16.049], [2.858, 7.134, -16.041], [-4.306, 5.968, -15.983], [-1.675, 10.37, -15.959], [-0.434, 5.552, -15.932], [-0.478, 7.441, -14.292], [0.572, 4.153, -14.226], [-4.195, 7.574, -14.227], [-5.128, 11.128, -14.219], [-6.212, 8.973, -14.163], [-4.733, 3.643, -14.04], [-1.641, 3.533, -14.021], [-3.282, 9.731, -14.013], [1.483, 6.303, -13.932], [-2.412, 6.173, -13.817], [-6.098, 6.172, -13.799], [-0.168, 1.072, -13.666], [-0.587, 5.336, -12.369], [-4.212, 5.345, -12.34], [-1.964, 8.395, -12.248], [-3.567, 11.422, -12.21], [-2.151, 1.872, -12.15], [-6.91, 7.884, -11.97], [-0.059, 4.652, -9.828], [-4.314, 10.712, -9.779], [-4.307, 4.639, -9.761], [2.122, 3.119, -9.711], [-2.18, 3.054, -9.697], [-2.126, 9.233, -9.652], [-4.325, 12.261, -7.596], [0.001, 6.123, -7.59], [-6.509, 7.672, -7.592], [2.171, 7.632, -7.578], [-4.335, 6.15, -7.577], [-2.152, 7.638, -7.577], [-4.336, 4.599, -5.42], [-4.336, 10.731, -5.42], [0.0, 4.599, -5.42], [-2.168, 9.198, -5.42], [-6.504, 9.198, -5.42], [-2.168, 3.066, -5.42], [-2.168, 7.665, -3.252], [-6.504, 7.665, -3.252], [-2.168, 1.533, -3.252], [-4.336, 6.132, -3.252], [-4.336, 12.264, -3.252], [0.0, 6.132, -3.252], [-4.336, 4.599, -1.084], [-4.336, 10.731, -1.084], [0.0, 4.599, -1.084], [-2.168, 9.198, -1.084], [-6.504, 9.198, -1.084], [-2.168, 3.066, -1.084], [-2.168, 7.665, 1.084], [-6.504, 7.665, 1.084], [-2.168, 1.533, 1.084], [-4.336, 6.132, 1.084], [4.336, 6.132, 1.084], [0.0, 6.132, 1.084], [-4.336, 4.599, 3.252], [-4.336, 10.731, 3.252], [0.0, 4.599, 3.252], [-2.168, 9.198, 3.252], [-6.504, 9.198, 3.252], [-2.168, 3.066, 3.252], [-2.168, 7.665, 5.42], [-6.504, 7.665, 5.42], [-2.168, 1.533, 5.42], [-4.336, 6.132, 5.42], [4.336, 6.132, 5.42], [0.0, 6.132, 5.42], [-4.329, 4.57, 7.575], [-2.175, 9.215, 7.577], [-0.004, 4.564, 7.578], [-4.349, 10.735, 7.59], [-2.175, 3.057, 7.59], [-6.501, 9.194, 7.596], [-4.299, 6.163, 9.652], [-0.016, 6.117, 9.698], [4.282, 6.18, 9.712], [-2.146, 7.699, 9.759], [-6.489, 7.639, 9.776], [-2.233, 1.582, 9.828], [-4.753, 10.941, 11.971], [0.015, 4.932, 12.147], [-5.753, 8.346, 12.21], [-4.15, 5.328, 12.25], [-2.065, 8.415, 12.336], [-2.772, 2.262, 12.369], [1.99, 4.135, 13.672], [-3.944, 9.235, 13.795], [-0.257, 9.23, 13.82], [-0.697, 3.244, 13.936], [-5.469, 6.661, 14.018], [0.519, 6.591, 14.024], [-2.579, 6.71, 14.04], [-4.064, 12.032, 14.168], [-7.314, 8.058, 14.223], [-2.038, 10.634, 14.234], [2.729, 7.225, 14.231], [-2.664, 4.374, 14.291], [-2.618, 2.488, 15.939], [-3.86, 7.296, 15.96], [-2.158, 9.03, 15.988], [0.672, 4.07, 16.042], [-5.848, 8.572, 16.05], [-4.452, 10.531, 16.078], [-4.194, 4.871, 16.03], [-0.422, 7.488, 16.029], [-1.309, 5.268, 16.015], [2.32, 5.793, 16.078], [0.069, 1.701, 16.177], [-6.772, 5.743, 16.286], [-0.067, 8.943, 18.003], [-4.436, 11.984, 18.103], [-2.772, 4.662, 17.992], [-7.06, 7.678, 18.076], [-2.26, 7.053, 17.938], [2.02, 3.987, 18.157], [-1.842, 10.453, 18.08], [2.456, 7.422, 18.013], [-4.953, 6.566, 18.053], [-0.76, 3.466, 18.044], [-3.991, 9.224, 18.069], [0.355, 6.172, 18.025], [-1.508, 5.389, 20.011], [-5.754, 8.34, 20.011], [-0.227, 7.481, 20.011], [-4.692, 10.536, 20.011], [-3.655, 7.194, 20.011], [0.512, 4.189, 20.011], [-2.051, 8.976, 20.013], [2.219, 6.026, 20.012], [-2.497, 2.628, 20.013], [-6.809, 5.662, 20.012], [-4.206, 4.776, 20.012], [0.137, 1.731, 20.014], [-0.068, 8.945, 22.021], [-4.436, 11.98, 21.92], [-2.774, 4.663, 22.03], [-7.062, 7.675, 21.947], [-2.26, 7.055, 22.086], [2.016, 3.985, 21.864], [-1.844, 10.454, 21.944], [2.457, 7.421, 22.012], [-4.954, 6.568, 21.972], [-0.763, 3.467, 21.98], [-3.994, 9.224, 21.957], [0.354, 6.173, 21.998]]}, "structure_relaxed_in_r2scan": {"lattice_angstrom": [[4.336, 6.132, 0.0], [-8.672, 6.132, 0.0], [2.163, 3.052, 40.019]], "species": ["Rh", "Rh", "Rh", "Rh", "Si", "Rh", "Si", "Rh", "Si", "Rh", "Si", "Rh", "Si", "Si", "Si", "Si", "Rh", "Rh", "Rh", "Rh", "Rh", "Rh", "Rh", "Rh", "Ga", "Ga", "Sb", "Ga", "Sb", "Sb", "Sb", "Sb", "Sb", "Ga", "Ga", "Ga", "Ga", "Ga", "Sb", "Sb", "Ga", "Sb", "Sb", "Sb", "Sb", "Ga", "Ga", "Ga", "Sb", "Sb", "Sb", "Ga", "Ga", "Ga", "Sb", "Sb", "Sb", "Ga", "Ga", "Ga", "Sb", "Sb", "Sb", "Ga", "Ga", "Ga", "Sb", "Sb", "Sb", "Ga", "Ga", "Ga", "Sb", "Sb", "Sb", "Ga", "Ga", "Ga", "Sb", "Ga", "Sb", "Sb", "Ga", "Ga", "Ga", "Ga", "Ga", "Sb", "Sb", "Sb", "Sb", "Sb", "Ga", "Sb", "Ga", "Ga", "Rh", "Rh", "Rh", "Rh", "Rh", "Rh", "Rh", "Rh", "Si", "Si", "Si", "Si", "Rh", "Si", "Rh", "Si", "Rh", "Si", "Rh", "Si", "Rh", "Rh", "Rh", "Rh", "Rh", "Rh", "Si", "Si", "Rh", "Rh", "Si", "Si", "Rh", "Rh", "Rh", "Rh", "Rh", "Rh", "Si", "Si", "Si", "Si", "Rh", "Rh", "Rh", "Rh", "Rh", "Rh", "Rh", "Rh", "Si", "Si", "Rh", "Rh", "Si", "Si", "Rh", "Rh", "Rh", "Rh"], "cartesian_positions_angstrom": [[-4.617, 8.843, -16.285], [2.241, 4.808, -16.171], [0.163, 2.768, -16.093], [0.81, 8.345, -16.03], [-2.604, 4.434, -16.0], [-2.069, 7.924, -16.016], [-6.622, 7.49, -16.086], [-3.674, 11.66, -16.031], [2.828, 7.197, -16.035], [-4.33, 5.995, -15.98], [-1.674, 10.371, -15.936], [-0.445, 5.577, -15.925], [-0.507, 7.451, -14.304], [0.597, 4.199, -14.241], [-4.177, 7.6, -14.237], [-5.156, 11.12, -14.225], [-6.228, 8.968, -14.157], [-4.733, 3.656, -13.994], [-1.615, 3.519, -14.026], [-3.259, 9.761, -14.012], [1.488, 6.372, -13.951], [-2.438, 6.136, -13.783], [-6.089, 6.168, -13.788], [-0.124, 1.06, -13.692], [-0.577, 5.323, -12.381], [-4.25, 5.351, -12.294], [-1.977, 8.381, -12.24], [-3.57, 11.433, -12.211], [-2.092, 1.871, -12.13], [-6.912, 7.896, -11.96], [-0.054, 4.645, -9.821], [-4.302, 10.698, -9.773], [-4.286, 4.607, -9.733], [2.124, 3.122, -9.701], [-2.148, 3.028, -9.682], [-2.116, 9.208, -9.648], [-4.319, 12.254, -7.6], [-0.0, 6.11, -7.597], [-6.505, 7.675, -7.581], [2.174, 7.621, -7.561], [-4.336, 6.148, -7.578], [-2.148, 7.632, -7.56], [-4.336, 4.599, -5.42], [-4.336, 10.731, -5.42], [0.0, 4.599, -5.42], [-2.168, 9.198, -5.42], [-6.504, 9.198, -5.42], [-2.168, 3.066, -5.42], [-2.168, 7.665, -3.252], [-6.504, 7.665, -3.252], [-2.168, 1.533, -3.252], [-4.336, 6.132, -3.252], [-4.336, 12.264, -3.252], [0.0, 6.132, -3.252], [-4.336, 4.599, -1.084], [-4.336, 10.731, -1.084], [0.0, 4.599, -1.084], [-2.168, 9.198, -1.084], [-6.504, 9.198, -1.084], [-2.168, 3.066, -1.084], [-2.168, 7.665, 1.084], [-6.504, 7.665, 1.084], [-2.168, 1.533, 1.084], [-4.336, 6.132, 1.084], [4.336, 6.132, 1.084], [0.0, 6.132, 1.084], [-4.336, 4.599, 3.252], [-4.336, 10.731, 3.252], [0.0, 4.599, 3.252], [-2.168, 9.198, 3.252], [-6.504, 9.198, 3.252], [-2.168, 3.066, 3.252], [-2.168, 7.665, 5.42], [-6.504, 7.665, 5.42], [-2.168, 1.533, 5.42], [-4.336, 6.132, 5.42], [4.336, 6.132, 5.42], [0.0, 6.132, 5.42], [-4.32, 4.563, 7.56], [-2.172, 9.212, 7.58], [0.002, 4.553, 7.562], [-4.341, 10.739, 7.582], [-2.172, 3.042, 7.6], [-6.491, 9.186, 7.602], [-4.288, 6.136, 9.651], [0.017, 6.09, 9.686], [4.289, 6.182, 9.705], [-2.123, 7.669, 9.734], [-6.474, 7.628, 9.775], [-2.225, 1.576, 9.824], [-4.754, 10.958, 11.964], [0.069, 4.932, 12.134], [-5.745, 8.359, 12.214], [-4.154, 5.307, 12.242], [-2.092, 8.411, 12.296], [-2.753, 2.252, 12.385], [2.037, 4.118, 13.696], [-3.928, 9.225, 13.789], [-0.279, 9.194, 13.786], [-0.686, 3.302, 13.955], [-5.436, 6.686, 14.014], [0.546, 6.578, 14.031], [-2.573, 6.715, 13.996], [-4.068, 12.026, 14.162], [-7.333, 8.046, 14.227], [-2.019, 10.658, 14.24], [2.759, 7.26, 14.244], [-2.685, 4.377, 14.306], [-2.62, 2.505, 15.929], [-3.85, 7.292, 15.94], [-2.17, 9.05, 15.981], [0.651, 4.124, 16.039], [-5.848, 8.582, 16.033], [-4.464, 10.546, 16.09], [-4.247, 4.846, 16.019], [-0.443, 7.491, 16.003], [-1.368, 5.27, 16.034], [2.322, 5.827, 16.097], [0.066, 1.733, 16.174], [-6.793, 5.765, 16.289], [-0.074, 8.926, 18.0], [-4.446, 11.987, 18.119], [-2.797, 4.681, 17.992], [-7.069, 7.68, 18.08], [-2.264, 7.088, 17.945], [2.018, 3.995, 18.129], [-1.842, 10.467, 18.077], [2.446, 7.436, 18.02], [-4.944, 6.567, 18.036], [-0.764, 3.482, 18.054], [-4.007, 9.228, 18.052], [0.327, 6.168, 18.006], [-1.515, 5.398, 20.012], [-5.756, 8.348, 20.01], [-0.251, 7.485, 20.012], [-4.68, 10.536, 20.011], [-3.655, 7.192, 20.012], [0.514, 4.185, 20.011], [-2.071, 9.012, 20.011], [2.182, 6.013, 20.011], [-2.491, 2.625, 20.012], [-6.8, 5.694, 20.011], [-4.209, 4.762, 20.012], [0.119, 1.736, 20.011], [-0.073, 8.924, 22.023], [-4.443, 11.985, 21.903], [-2.795, 4.678, 22.03], [-7.068, 7.678, 21.942], [-2.263, 7.084, 22.079], [2.02, 3.993, 21.892], [-1.841, 10.466, 21.945], [2.448, 7.433, 22.003], [-4.944, 6.566, 21.986], [-0.762, 3.479, 21.969], [-4.006, 9.226, 21.969], [0.329, 6.166, 22.017]]}}], "notes_on_the_results": {"notes": ["at electron barriers under 0.20 eV the Fermi level is inside r²SCAN's own conduction band, whose electrons may hold the barrier up", "the search could add or remove atoms at the chemical potentials given, as if from a reservoir, and the interface energy includes what that gained; had the two crystals been their only source, with pure elements left over, the same cells would give 0.75 J/m², or less if those elements reacted in turn", "the calculated gap is 0.2 to 0.4 eV narrower than the measured one"]}, "run_times": ["structure search with the learned potential PET-MAD, 2 runs (156 to 170 atoms): 1,026 to 1,040 s each on 16 vCPUs (AMD EPYC).", "r²SCAN relaxation in our DFT code, 2 runs (156 to 170 atoms): 170 to 226 s each on 16 vCPUs (AMD EPYC).", "r²SCAN single point in our DFT code (170 atoms): 466 s on 60 vCPUs (AMD EPYC).", "r²SCAN single point in our DFT code (156 atoms): 253 s on 60 vCPUs (AMD EPYC)."]}